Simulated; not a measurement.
{"formula": "TiRuSn", "space_group": "Pnma", "property": "orbital make-up of the electronic states", "method": {"name": "r²SCAN, with Löwdin's projections of the states", "program": "our DFT code", "known_error": "In our tests on 61 crystals, our DFT code and VASP agreed within 0.05 eV on a centre and 1 point on a share nine times in ten, but another choice of orbitals often changes a share by 10 to 60% of itself, and typically moves a centre by 0.1 eV, or by 0.3 for an early metal's d and 0.7 for a metal's p."}, "notes": ["Our DFT code projects the states on free atoms' orbitals, made orthogonal by Löwdin's method, and our own script averages over energy, so counts and shares are approximate.", "A shell's centre is the mean energy of the middle 80% of its filled states, over all its element's atoms, and its marks are the means around their 10% and 90% points. Its count includes its share of the bonds, so a formally empty shell has one too.", "Energies are from the Fermi level, and states are counted down to −12 eV, or −17 for Ti 3d, Sn 5s and Sn 5p. A shell may have gaps between its marks, so its centre is a mean and needn't be a level. Weight in a distant band can pull a mark far out, and the centre too.", "Densities of states are of both spins, and are converged to about 5%, except beside narrow peaks and in dips. Those at the Fermi level are averaged over about 0.1 eV, so beside a steep edge they take in its tail.", "The rest of the states lies in shells that aren't named, such as most elements' outer s, or in no orbital, as between the atoms. Most metals' empty p shells aren't projected on, so their neighbours' counts and shares take in part of that weight.", "These states are calculated without spin–orbit coupling, which would split Sn 5p.", "The remaining notes are on the crystal's structure and ground state.", "r²SCAN puts grey tin, the reference for Sn, about 0.1 eV per atom too far below white tin, the metal (against the real difference in Mehl et al., arXiv:2010.07168). So a metal's formation energy can be about 0.1 eV too high for each Sn atom, as our fit to measured intermetallics also finds, with a wide scatter. That changes its energy above the hull only where elemental Sn is a competing phase."], "caution": "The crystal's structure or ground state is in some doubt; see the notes after the results.", "structure": {"cell": {"a": 5.624, "b": 4.483, "c": 7.954}, "sites": [["Ti", "4c", 0.0224, 0.25, 0.2678], ["Ru", "4c", 0.1833, 0.25, 0.567], ["Sn", "4c", 0.1855, 0.25, 0.9091]], "relaxed_in": "r²SCAN", "starting_structure": "a guess, made by putting other elements into a known structure and scaling its cell"}, "values": {"filled_shells": {"Ti 3d": {"electrons_per_atom": 2.9, "centre_eV": -2.02, "lower_mark_eV": -4.8, "upper_mark_eV": -0.4}, "Ru 4d": {"electrons_per_atom": 7.6, "centre_eV": -2.52, "lower_mark_eV": -4.5, "upper_mark_eV": -0.9}, "Sn 5s": {"electrons_per_atom": 1.3, "centre_eV": -8.55, "lower_mark_eV": -10.0, "upper_mark_eV": -4.7}, "Sn 5p": {"electrons_per_atom": 2.8, "centre_eV": -3.81, "lower_mark_eV": -6.1, "upper_mark_eV": -1.3}}, "states_at_the_fermi_level_per_eV_per_atom": 0.43, "mean_states_per_eV_per_atom_in_ranges_from_the_fermi_level": {"−1.5 to 0 eV": 0.65, "−0.3 to 0 eV": 0.56, "0 to 0.3 eV": 0.46, "0 to 1.5 eV": 0.9}, "shares_at_the_fermi_level_percent": {"Ti 3d": 43, "Ru 4d": 38, "Sn 5p": 9, "Sn 5s": 2, "the rest": 7}, "states_at_the_fermi_level_per_eV_per_atom_of_its_element": {"Ti 3d": 0.55, "Ru 4d": 0.49, "Sn 5s": 0.026, "Sn 5p": 0.12}}, "ground_state": {"method": "r²SCAN", "program": "our DFT code", "energy_above_hull_meV_per_atom": 153, "magnetic_order": "ferromagnetic"}, "notes_on_the_results": {"notes": ["Within 1.5 eV of the Fermi level the density of states, per eV and atom and averaged over about 0.1 eV, is highest (1.35) at the upper end of that range. Within 1.5 eV of the Fermi level it is lowest (0.43) at the Fermi level.", "The remaining notes are on the crystal's structure and ground state.", "The crystal's relaxation moved far from the starting structure.", "DFT often gives a metal weak moments that the real one lacks, so this one's may not be real."]}, "run_times": {"this_property": ["Our DFT code, r²SCAN single point with density of states (12 atoms, 280 k-points, 1,620-point k-mesh for the density of states, spin-polarised): 69 s on 16 vCPUs (AMD EPYC)."]}}